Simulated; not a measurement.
{"formula": "RbC2N3", "space_group": "P2_1/c", "property": "relaxed structure and formation energy", "method": {"name": "r²SCAN", "program": "dft", "known_error": "On compounds other than oxides and halides in our tests, it missed measured formation enthalpies by 0.06 eV per atom and volumes by 1.6% on average. Its competing phases and elements may have used any of our builds. Put on one zero, their energies agreed within 0.13 meV per atom in nine of ten, but about one magnetic run in fifty ended in another state."}, "notes": ["A learned potential took the relaxation's first steps, and DFT finished it. No distortion of lower symmetry was looked for, except any that an order of spins or orbitals brings, so the crystal may be unstable against one.", "The hull is built from a list of measured and predicted phases of these elements, in the same method. Most of those were relaxed by a learned potential and then loosely by DFT, which in a few left the potential's cell as it was.", "A label such as Rb1 counts that element's sites, in the structure's order.", "The formation energy is relative to bcc Rb, graphite and N₂ molecules.", "The gap in r²SCAN is typically 20 to 30% too narrow, by our tests."], "structure": {"cell": {"a": 3.906, "b": 12.36, "c": 25.413, "beta": 97.89}, "sites": [["Rb", "4e", 0.0494, 0.1496, 0.0146], ["Rb", "4e", 0.1408, 0.589, 0.0986], ["Rb", "4e", 0.4123, 0.0065, 0.2435], ["C", "4e", 0.048, 0.715, 0.7925], ["C", "4e", 0.1905, 0.2506, 0.7923], ["C", "4e", 0.2206, 0.6479, 0.3498], ["C", "4e", 0.2663, 0.6768, 0.8778], ["C", "4e", 0.3839, 0.4993, 0.4017], ["C", "4e", 0.4577, 0.631, 0.9642], ["N", "4e", 0.091, 0.1787, 0.7563], ["N", "4e", 0.089, 0.678, 0.3004], ["N", "4e", 0.1356, 0.6384, 0.8297], ["N", "4e", 0.2544, 0.5394, 0.3565], ["N", "4e", 0.2931, 0.1895, 0.3268], ["N", "4e", 0.3145, 0.7174, 0.3903], ["N", "4e", 0.3512, 0.6004, 0.9162], ["N", "4e", 0.4453, 0.1505, 0.4908], ["N", "4e", 0.4981, 0.0457, 0.941]], "relaxed_in": "r²SCAN", "before_relaxation": {"source": "a calculated one from the Materials Project", "space_group": "P2_1/c", "cell": {"a": 3.882, "b": 12.306, "c": 25.496, "beta": 98.14}, "sites": [["Rb", "4e", 0.0476, 0.1502, 0.0142], ["Rb", "4e", 0.1395, 0.5918, 0.0995], ["Rb", "4e", 0.4218, 0.0123, 0.244], ["C", "4e", 0.0523, 0.7103, 0.7928], ["C", "4e", 0.1856, 0.2449, 0.7922], ["C", "4e", 0.2158, 0.6505, 0.35], ["C", "4e", 0.2691, 0.6736, 0.8784], ["C", "4e", 0.3749, 0.5003, 0.4014], ["C", "4e", 0.4557, 0.6294, 0.9651], ["N", "4e", 0.0826, 0.1732, 0.7561], ["N", "4e", 0.0864, 0.6817, 0.3006], ["N", "4e", 0.1429, 0.6339, 0.8303], ["N", "4e", 0.2451, 0.5412, 0.3564], ["N", "4e", 0.2916, 0.1952, 0.3268], ["N", "4e", 0.3118, 0.7197, 0.3907], ["N", "4e", 0.3556, 0.5975, 0.9172], ["N", "4e", 0.4529, 0.1508, 0.4898], ["N", "4e", 0.49, 0.0451, 0.9409]]}}, "values": {"formation_energy_eV_per_atom": -0.251, "energy_above_hull_meV_per_atom": 0, "cohesive_energy_eV_per_atom": 5.31, "band_gap_eV": 4.14, "gap_is_direct": false, "least_direct_gap_eV": 4.32, "density_g_per_cm3": 2.48, "volume_Å3_per_atom": 16.88, "magnetic_order": "none", "dimensions_of_bonding": 3, "is_polar": false, "nearest_neighbours_Å": {"C–N": 1.18, "Rb–N": 2.95}, "neighbours": {"Rb1": "8 N at 2.95 to 3.51 Å and 4 C (1 at 3.33, 1 at 3.40 and 2 at 3.44 Å) [3 more C at 3.74 to 3.81 Å]", "Rb2": "7 N (6 at 2.98 to 3.13 and 1 at 3.59 Å) [2 more N at 4.22 to 4.31 Å]", "Rb3": "9 N at 3.00 to 3.78 Å [1 more N at 4.11 Å]", "C1, C3 and C4": "3 N at 1.34 to 1.37 Å", "C2 and C6": "2 N at 1.18 to 1.30 Å (175 to 176° apart)", "C5": "2 N at 1.18 and 1.29 Å (174° apart) and 2 Rb at 3.40 and 3.44 Å", "N1, N2, N6 and N7": "2 C at 1.29 to 1.37 Å (115 to 119° apart) and 2 Rb at 3.00 to 3.33 Å", "N3": "2 C at 1.34 and 1.35 Å (115° apart) and 3 Rb (1 at 3.14, 1 at 3.59 and 1 at 3.78 Å)", "N4": "2 C at 1.29 and 1.36 Å (121° apart) and 2 Rb at 3.04 and 3.40 Å", "N5 and N9": "1 C at 1.18 Å and 3 Rb at 2.95 to 3.18 Å", "N8": "1 C at 1.18 Å and 4 Rb at 3.02 to 3.41 Å"}, "shortest_distances_of_other_pairs_Å": {"Rb–Rb": 3.78}, "lowest_mixture_of_other_formulas": [{"formula": "Rb2CN2", "space_group": "C2/m", "share_of_atoms": 0.417, "formation_energy_eV_per_atom": -0.561, "structure_is_from": "the Materials Project"}, {"formula": "N2", "space_group": "Pa-3", "share_of_atoms": 0.333, "formation_energy_eV_per_atom": -0.016, "structure_is_from": "the Materials Project"}, {"formula": "C", "share_of_atoms": 0.25}], "energy_above_that_mixture_meV_per_atom": -11}, "measured": ["Measured: volume 16.72 Å³/atom (diffraction)."], "notes_on_the_results": {"notes": ["Its formula gives only the ratio of its atoms. Judged by their distances, some form C6N9 groups.", "Learned potentials relaxed some other structures of this formula and put them higher, and DFT didn't calculate them. The nearest are in space groups Pbcm and C2/c, and are estimated to lie about 125 and 125 meV per atom higher.", "The relaxed crystal is itself among the listed phases, one from the Materials Project, and the Materials Project or the COD lists a sample in its space group.", "No moments survive from a start with parallel spins.", "The band gap is indirect, from the zone-boundary point k = (0, 0.5, 0) to the zone-boundary point k = (0.5, 0, 0). The least direct gap lies at Γ. Here k is in the reciprocal axes of the conventional cell."]}, "run_times": {"relaxation_and_ground_state": ["The learned potential PET-MAD, first guess at the structure, which DFT may not use (72 atoms): 23 s on 4 vCPUs (AMD EPYC).", "r²SCAN single point, 2 runs (72 atoms): 24 s (42 k-points) and 28 s (10 k-points, spin-polarised) on 16 vCPUs (AMD EPYC).", "r²SCAN relaxation (72 atoms, 10 k-points, 7 steps): 29 s on 16 vCPUs (AMD EPYC).", "r²SCAN single point with band energies, 2 runs (72 atoms, 10 k-points): 56 s (bands at 51 k-points) and 63 s (bands at 48 k-points) on 16 vCPUs (AMD EPYC).", "Together these used 55 vCPU-minutes."]}}